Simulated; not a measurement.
{"formula": "YbMgF4", "space_group": "C2/c", "property": "electric field gradients and quadrupole couplings", "method": {"name": "r²SCAN", "program": "dft", "known_error": "In our tests on 74 crystals, 83 quadrupole couplings of various elements lay typically 10% from the measured ones, and within 25% four times in five, though small ones can be far off."}, "notes": ["The gradients are for atoms at rest. Vzz is the tensor's principal value of largest size. A coupling is the size of eQVzz/h, for the isotope's tabulated quadrupole moment Q (Stone, IAEA, INDC(NDS)-0833, 2021). A site's number counts its element's sites in the structure's order.", "Spin–orbit coupling is left out, which can move the gradients at and beside Yb. In our tests it moved some heavy elements' by next to nothing, and Bi's in Bi₂Se₃ by over half.", "The remaining notes are on the crystal's structure and ground state.", "r²SCAN binds trivalent Yb too weakly, by about 0.6 eV for each Yb atom beyond its usual error, and divalent YbCl₂ by 0.4, in our tests against measurement."], "caution": "Some of these results are doubtful; see the notes after them.", "structure": {"cell": {"a": 6.99, "b": 10.972, "c": 5.112, "beta": 129.05}, "sites": [["Yb", "4e", 0, 0.1363, 0.25], ["Mg", "4e", 0, 0.5873, 0.25], ["F", "8f", 0.1462, 0.2917, 0.6489], ["F", "8f", 0.2321, 0.471, 0.229]], "relaxed_in": "r²SCAN", "starting_structure": "a calculated one from the Alexandria database"}, "values": {"sites": {"Yb": {"Vzz_1e21_V_per_m2": null}, "Mg": {"Vzz_1e21_V_per_m2": -0.94, "asymmetry": 0.82, "Vzz_axis": "at 47° to its shortest bond (to F)", "isotope": "25Mg", "quadrupole_coupling_size_MHz": 4.5, "highest_NQR_line_MHz": 1.23}, "F1": {"Vzz_1e21_V_per_m2": 2.99, "asymmetry": 0.94}, "F2": {"Vzz_1e21_V_per_m2": -1.97, "asymmetry": 0.38}}}, "ground_state": {"method": "r²SCAN", "program": "dft", "energy_above_hull_meV_per_atom": 42, "magnetic_order": "none"}, "notes_on_the_results": {"notes": ["In 10²¹ V/m², Vzz comes out as −9.5 (asymmetry 0.54) at Yb. That isn't given as a value, since the f shell may be partly filled, and this calculation can't be relied on for which of its orbitals are filled.", "At F1 and F2, a coarser mesh of k-points may change the gradient by up to a quarter, or by 0.04 × 10²¹ V/m² where it is small.", "Where the asymmetry is near 1, Vzz's sign and axis say little.", "The remaining notes are on the crystal's structure and ground state.", "r²SCAN puts ytterbium's filled 4f states too high, which often closes a gap. In that functional the crystal's electrons nearly fill whole bands, so the real one may well be a semiconductor.", "Spin–orbit coupling takes the ground state's density of states at the Fermi level from 0.25 to 0.00 per eV per atom."]}, "run_times": {"this_property": ["r²SCAN single point with electric field gradients, 2 runs (12 atoms): 13 s (540 k-points) and 38 s (1,248 k-points) on 16 vCPUs (Intel Xeon)."]}}